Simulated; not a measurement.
{"title": "Dissociative adsorption, on Ru(0001), with a quarter layer of O in hcp hollows (2×2): H₂S dissociates at a bond to H", "sort": "dissociative adsorption", "process": "Steps of this sort occur in chemical vapour and atomic layer deposition. These molecules and this surface are one of many combinations that were calculated for comparison, and need not be a working process.", "equation": "H₂S → SH* + H*", "notation": "A star marks what is bound to the surface.", "surface": "Ru(0001), with a quarter layer of O in hcp hollows (2×2)", "molecules": ["H₂S, hydrogen sulfide"], "series": [{"series": "on several surfaces: H₂S dissociates at a bond to H", "what_changes": "the surface", "here": "Ru(0001), with a quarter layer of O in hcp hollows (2×2)"}, {"series": "on Ru(0001), with a quarter layer of O in hcp hollows (2×2): HY dissociates at a bond to H", "what_changes": "the molecule HY", "here": "H₂S"}], "method": {"slab": "The slab was cut from the bulk crystal, with 4 atomic layers. The lowest 2 are held at the bulk's places. The cell has r²SCAN+rVV10's own lattice constants. For this record DFT relaxed all but the 32 held atoms of the slab's 68 (Ru₆₄O₄), in a periodic cell of 10.79 by 10.79 Å at 120° (1.01 nm²) that is 22.5 Å high.", "dft": "Plane-wave PAW DFT in our DFT code, with a cutoff of 540 eV (around which the plane waves fade out), a 3×3 mesh of k-points shifted from Γ by 0.5 and 0.5 of a step, Gaussian smearing of 0.2 eV and a dipole correction. Each gas is one molecule in a box, at the same cutoff. Structures were converged on r²SCAN+rVV10's own forces, to 0.03 eV/Å unless a doubt says otherwise, by our optimiser, in which a learned potential only chooses the next point. Each energy is then a single point with a search for lower electronic states, magnetic ones included. The values in rev-vdW-DF2 and RPBE are such single points on r²SCAN+rVV10's structures, and not those methods' own minima or saddles. RPBE has no dispersion term, so can put a state that dispersion binds, as it does a large adsorbed molecule, far too high.", "search": "Paths were searched with the potential PET-MAD (PET-MAD-S 1.6, learned from r²SCAN without spin), with D3(BJ) added. From 8 choices of reacting atoms it relaxed 212 poses with the bonds half made, tried to climb from 32 of them to saddles, and drove the bonds from 20 other starts, and found 43 paths, repeats included. The choices were of these sorts: with the molecule's H brought to an O atom bonded to three Ru, and its S to a Ru atom bonded to nine Ru; with the molecule's H brought to an O atom bonded to three Ru, and its S to a Ru atom bonded to one O and nine Ru; over one Ru atom; with the molecule's H brought to a Ru atom bonded to one O and nine Ru, and its S to a Ru atom bonded to nine Ru; with the molecule's H brought to a Ru atom bonded to nine Ru, and its S to a Ru atom bonded to one O and nine Ru; with the molecule's H brought to a Ru atom bonded to one O and nine Ru, and its S to a Ru atom bonded to one O and nine Ru. A second learned potential made 164 further searches for saddles and relaxed 200 poses of the adsorbed gas. 10 of the lowest paths were then tried in DFT. The record gives one that runs downhill from the gas if there is one, and otherwise the lowest, preferring those without side reactions. Each saddle has a negative curvature in DFT, and was followed down on both sides. A lower path, or another reaction altogether, may exist. Any barrier between the gas and the path's start wasn't searched for in DFT.", "zero_point_terms": "They are harmonic, from the vibrations of 8 atoms at and around the reacting bonds, with all the others held. Each is for r²SCAN+rVV10's own states, and needn't suit a method whose value is between others.", "warnings": "The optimiser's points go through the program's interface for dynamics, which can warn of a trajectory's energy whenever the search jumps to an unrelated structure. A real change of electronic state at a given structure shows against its single point, and is then listed as a doubt."}, "known_errors": ["This sort of step missed our check against measurements. Against 10 barriers from the gas to the dissociation of H₂, CH₄ and NH₃ on elemental metals, derived from experiments, r²SCAN+rVV10 was off by 0.34 eV on average (55% of their mean size), and too low in 9. Of 24 differences over 0.3 eV between those cases, r²SCAN+rVV10 had the right sign in 24, and was off by 0.26 eV (35%) on average. Most of the references are for a rigid face, where ours relaxes. That of H₂ on Ru is on the way in from the gas, where ours is a later saddle. No precursor was checked.", "In 97 random steps of this kind, searched with one potential, a second search with twice the tries found a path more than 0.1 eV lower, or one with no barrier, in 16, where barriers averaged 0.9 eV. Three slower ones hadn't ended, and neither search can find a mechanism that wasn't among its routes.", "On our structures, mostly of non-metals, VASP's single points repeated 133 of r²SCAN+rVV10's barriers to 0.008 eV on average (1% of their mean size), and 159 reaction energies to 0.012 eV (1%). A finer k-mesh moved such values by under 0.01 eV on average (under 1%), and by 0.17 eV at most.", "Energies are electronic ones, extrapolated to no smearing, with no zero-point, thermal or entropy terms and no spin–orbit coupling. They hold for this slab and coverage, and the slab's size wasn't varied for this case."], "reacting_bonds": {"site_and_mechanism": "with the molecule's H brought to an O atom bonded to three Ru, and its S to a Ru atom bonded to nine Ru", "bonds_to_break": ["H70–S69"], "pairs_that_the_search_drew_together": ["H70–O66", "S69–Ru64"]}, "outcome": "One saddle was found on the path.", "values": [{"quantity": "barrier", "definition": "The energy of the saddle less that of the path's start.", "eV": {"r²SCAN+rVV10": 0.44, "rev-vdW-DF2": 0.43, "RPBE": 0.44}, "agreement": "The slab's 2 methods with dispersion span 0.01 eV, or 2% of r²SCAN+rVV10's value.", "zero_point_term_to_add_eV": {"r²SCAN+rVV10": -0.11}}, {"quantity": "saddle's energy from the gas", "definition": "The energy of the saddle less that of the reactants apart. It's negative where the saddle lies below the gas's level.", "eV": {"r²SCAN+rVV10": -0.97, "rev-vdW-DF2": -0.84, "RPBE": -0.14}, "agreement": "The slab's 2 methods with dispersion agree on the sign, and span 0.13 eV, or 13% of r²SCAN+rVV10's value. RPBE, without dispersion, has the same sign as r²SCAN+rVV10.", "zero_point_term_to_add_eV": {"r²SCAN+rVV10": -0.02}}, {"quantity": "reverse barrier", "definition": "The energy of the saddle less that of the path's end.", "eV": {"r²SCAN+rVV10": 0.21, "rev-vdW-DF2": 0.14, "RPBE": 0.11}, "agreement": "The slab's 2 methods with dispersion span 0.07 eV, or 33% of r²SCAN+rVV10's value.", "zero_point_term_to_add_eV": {"r²SCAN+rVV10": -0.12}}, {"quantity": "adsorption energy", "definition": "The energy of the path's start less that of the reactants apart. It's negative where the gas binds, before it reacts. Only places near the reacting sites were searched.", "eV": {"r²SCAN+rVV10": -1.41, "rev-vdW-DF2": -1.27, "RPBE": -0.58}, "agreement": "The slab's 2 methods with dispersion agree on the sign, and span 0.14 eV, or 10% of r²SCAN+rVV10's value. RPBE, without dispersion, has the same sign as r²SCAN+rVV10.", "zero_point_term_to_add_eV": {"r²SCAN+rVV10": 0.1}}, {"quantity": "reaction energy", "definition": "The energy of the path's end less that of the reactants apart. It's negative where the step releases energy. The product is the minimum in which this path ends, and may not be the lowest.", "eV": {"r²SCAN+rVV10": -1.18, "rev-vdW-DF2": -0.98, "RPBE": -0.25}, "agreement": "The slab's 2 methods with dispersion agree on the sign, and span 0.20 eV, or 17% of r²SCAN+rVV10's value. RPBE, without dispersion, has the same sign as r²SCAN+rVV10.", "zero_point_term_to_add_eV": {"r²SCAN+rVV10": 0.1}}, {"quantity": "reaction energy to the lowest product found", "definition": "The same equation's energy, to the lowest product of a separate search over sites and conformers, which a learned potential proposed and DFT relaxed. No path to that product was calculated. This case's series take this value. Its route or site, before it relaxed: with the molecule's H brought to an O atom bonded to three Ru, and its S to a Ru atom bonded to one O and nine Ru. In it O66 is bonded to H70, Ru62 and Ru63; S69 is bonded to H71, Ru52, Ru56 and Ru51; H70 is bonded to O66.", "eV": {"r²SCAN+rVV10": -1.95, "rev-vdW-DF2": -1.81, "RPBE": -1.08}, "agreement": "The slab's 2 methods with dispersion agree on the sign, and span 0.14 eV, or 7% of r²SCAN+rVV10's value. RPBE, without dispersion, has the same sign as r²SCAN+rVV10."}], "rate_constants": {"about": "log₁₀ of rates in s⁻¹ over one saddle at one site, by harmonic transition-state theory. Each takes its method's energies, and r²SCAN+rVV10's quantum vibrations of the atoms that the zero-point terms cover, with those under 50 cm⁻¹ raised to that. The spread is that of the methods with dispersion. It isn't the whole error, since tunnelling, other paths, anharmonic motion and the other atoms' entropy are left out. None is given where a barrier is too low for the theory, or from a molecule that the method binds by under 3kT. They haven't been checked against measurements, and aren't rates of growth or etching.", "tables": [{"of": "From the path's start over the saddle. The molecule can desorb instead, so this doesn't rank gases by how readily they react.", "rates": [{"celsius": 100, "log10_per_second": {"r²SCAN+rVV10": 8.2, "rev-vdW-DF2": 8.3, "RPBE": 8.1}, "spread_in_decades": 0.1}, {"celsius": 200, "log10_per_second": {"r²SCAN+rVV10": 9.2, "rev-vdW-DF2": 9.3, "RPBE": 9.1}, "spread_in_decades": 0.1}, {"celsius": 300, "log10_per_second": {"r²SCAN+rVV10": 9.8, "rev-vdW-DF2": 9.9, "RPBE": 9.8}, "spread_in_decades": 0.1}, {"celsius": 400, "log10_per_second": {"r²SCAN+rVV10": 10.3, "rev-vdW-DF2": 10.4, "RPBE": 10.3}, "spread_in_decades": 0.1}]}, {"of": "Backwards from the path's end over the saddle.", "rates": [{"celsius": 100, "log10_per_second": {"r²SCAN+rVV10": 10.9, "rev-vdW-DF2": null, "RPBE": null}}, {"celsius": 200, "log10_per_second": {"r²SCAN+rVV10": 11.1, "rev-vdW-DF2": null, "RPBE": null}}, {"celsius": 300, "log10_per_second": {"r²SCAN+rVV10": 11.3, "rev-vdW-DF2": null, "RPBE": null}}, {"celsius": 400, "log10_per_second": {"r²SCAN+rVV10": 11.4, "rev-vdW-DF2": null, "RPBE": null}}]}]}, "states": {"about": "All of these are r²SCAN+rVV10's, unless a key names another method. An atom's number is its place in the cell, and a bonded neighbour is any atom within about 1.3 times the sum of the covalent radii, which at a saddle can be a mere contact. Energies count from the surface before the step, with any arriving gas far away. An imaginary wavenumber is from DFT's curvature along a direction that the optimiser's model gave, so its size is a lower limit. Stiff vibrations are the harmonic ones above 1300 cm⁻¹, of the atoms around the reacting bonds alone. Where a molecule has no bound empty level, its LUMO is a state of its box. A d band's centre is taken from 10 eV below the Fermi level to 5 eV above. The dipole is the whole cell's, and is positive where its positive end is on top.", "in_order": [{"state": "the surface before the step", "is": "a minimum", "bonded_neighbours_Å": {"Ru64": "9 Ru at 2.55 to 2.70", "O66": "Ru51 2.00, Ru63 2.00, Ru52 2.00"}, "bader_charges_e": {"Ru64": -0.01, "O66": -0.93}, "work_function_eV": 5.29, "d_band_centres_from_the_fermi_level_eV": {"Ru64": -1.7}, "dipole_e_Å": -0.09}, {"state": "the arriving gas", "is": "a molecule of H₂S", "lengths_Å": {"H70–S69": 1.34}, "stiff_vibrations_per_cm": [2703, 2716], "bonded_neighbours_Å": {"S69": "H71 1.34, H70 1.34", "H70": "S69 1.34"}, "bader_charges_e": {"S69": 0.05, "H70": -0.03}, "homo_lumo_gap_eV": {"r²SCAN+rVV10": 6.17}}, {"state": "the path's start", "is": "a minimum", "energy_eV": -1.41, "lengths_Å": {"H70–S69": 1.36, "H70–O66": 2.44, "S69–Ru64": 2.39}, "stiff_vibrations_per_cm": [2565, 2569], "bonded_neighbours_Å": {"Ru64": "S69 2.39, 9 Ru at 2.59 to 2.72", "O66": "Ru52 2.01, Ru51 2.01, Ru63 2.01", "S69": "H71 1.35, H70 1.36, Ru64 2.39", "H70": "S69 1.36"}, "bader_charges_e": {"Ru64": 0.05, "O66": -0.95, "S69": 0.06, "H70": 0.04, "sum over the atoms from the gas": 0.14}, "work_function_eV": 4.71, "dipole_e_Å": 0.23}, {"state": "the saddle", "is": "a saddle", "energy_eV": -0.97, "lengths_Å": {"H70–S69": 1.63, "H70–O66": 1.25, "S69–Ru64": 2.41}, "imaginary_wavenumber_per_cm": 1134, "stiff_vibrations_per_cm": [2593], "bonded_neighbours_Å": {"Ru64": "S69 2.41, 9 Ru at 2.58 to 2.73", "O66": "H70 1.25, Ru52 2.07, Ru63 2.08, Ru51 2.14", "S69": "H71 1.35, H70 1.63, Ru64 2.41", "H70": "O66 1.25, S69 1.63"}, "bader_charges_e": {"Ru64": 0.08, "O66": -1.04, "S69": -0.27, "H70": 0.44, "sum over the atoms from the gas": 0.17}, "work_function_eV": 5.06, "dipole_e_Å": 0.04}, {"state": "the path's end", "is": "a minimum", "energy_eV": -1.18, "lengths_Å": {"H70–S69": 2.83, "H70–O66": 0.97, "S69–Ru64": 2.31}, "stiff_vibrations_per_cm": [2596, 3693], "bonded_neighbours_Å": {"Ru64": "S69 2.31, 9 Ru at 2.58 to 2.73", "O66": "H70 0.97, Ru52 2.13, Ru51 2.13, Ru63 2.14", "S69": "H71 1.35, Ru64 2.31", "H70": "O66 0.97"}, "bader_charges_e": {"Ru64": 0.1, "O66": -1.16, "S69": -0.31, "H70": 0.62, "sum over the atoms from the gas": 0.31}, "work_function_eV": 4.93, "dipole_e_Å": 0.12}]}, "structures": {"about": "Positions in Å of the reacting groups and the atoms that hold them, with the vacuum along +z. The slab is periodic in its plane, so two bonded atoms may be printed a cell apart. The minima and saddles are r²SCAN+rVV10's.", "the path's start": "Ru51 -1.27 5.41 12.37; Ru52 -2.69 7.88 12.36; Ru63 -4.12 5.40 12.36; Ru64 -5.40 7.78 12.32; O66 -2.70 6.23 13.51; S69 -5.40 7.87 14.72; H70 -4.41 7.02 15.08; H71 -6.37 6.99 15.07", "the saddle": "Ru51 -1.30 5.42 12.39; Ru52 -2.68 7.88 12.34; Ru63 -4.12 5.39 12.34; Ru64 -5.38 7.77 12.32; O66 -2.79 6.28 13.65; S69 -5.00 7.65 14.70; H70 -3.65 6.78 14.41; H71 -5.79 6.63 15.09", "the path's end": "Ru51 -1.27 5.41 12.37; Ru52 -2.69 7.88 12.35; Ru63 -4.12 5.39 12.35; Ru64 -5.40 7.77 12.31; O66 -2.70 6.24 13.70; S69 -5.34 7.80 14.63; H70 -2.91 6.35 14.64; H71 -6.42 7.07 14.97"}, "run_times": ["search for the step's paths with the learned potential PET-MAD and D3(BJ) (71 atoms): 1,844 s on 16 vCPUs (AMD EPYC).", "first guesses at the step's saddles with the learned potential PET-MAD and D3(BJ) (71 atoms): 260 s on 16 vCPUs (AMD EPYC).", "searches for saddles and their ends with a learned potential, and not DFT, 3 runs (71 atoms): 16 to 71 s each on one shared H100.", "turning groups about their bonds, with no energies: 2 s on 4 vCPUs (Intel Xeon).", "relaxations with a learned potential, and not DFT, 2 runs (71 atoms): 18 to 28 s each on one shared H100.", "checks of the proposed structures with the learned potential PET-MAD and D3(BJ), 2 runs (71 atoms): 16 to 85 s each on 8 vCPUs (AMD EPYC).", "r²SCAN+rVV10 relaxation in our DFT code, with the learned potential PET-MAD choosing the steps, 8 runs (68 to 71 atoms): 113 to 427 s each on 16 vCPUs (AMD EPYC, Intel Xeon).", "r²SCAN+rVV10 single point in our DFT code, with a search for lower electronic states, 11 runs (68 to 71 atoms): 644 to 2,090 s each on 16 vCPUs (AMD EPYC, Intel Xeon, Intel Xeon 6975P-C).", "r²SCAN+rVV10 relaxation of a molecule in our DFT code, with the learned potential PET-MAD choosing the steps (3 atoms): 14 s on 8 vCPUs (AMD EPYC).", "r²SCAN+rVV10 single point of a molecule in our DFT code, with a search for lower electronic states (3 atoms): 20 s on 8 vCPUs (AMD EPYC).", "r²SCAN+rVV10 search for saddles and their ends in our DFT code, with the learned potential PET-MAD choosing the steps (71 atoms): 3,529 s on 16 vCPUs (Intel Xeon).", "search for the lowest product with the learned potential PET-MAD and D3(BJ) (71 atoms): 256 s on 16 vCPUs (AMD EPYC).", "rev-vdW-DF2 single point in our DFT code, with a search for lower electronic states, 2 runs (68 to 71 atoms): 285 to 323 s each on 16 vCPUs (AMD EPYC).", "RPBE single point in our DFT code, with a search for lower electronic states, 2 runs (68 to 71 atoms): 225 to 258 s each on 16 vCPUs (AMD EPYC).", "rev-vdW-DF2 single point of a molecule in our DFT code, with a search for lower electronic states (3 atoms): 12 s on 8 vCPUs (AMD EPYC).", "RPBE single point of a molecule in our DFT code, with a search for lower electronic states (3 atoms): 6 s on 8 vCPUs (AMD EPYC).", "rev-vdW-DF2 single points on 3 structures in our DFT code, with a search for lower electronic states (71 atoms): 677 s on 16 vCPUs (AMD EPYC).", "RPBE single points on 3 structures in our DFT code, with a search for lower electronic states (71 atoms): 1,309 s on 16 vCPUs (Intel Xeon).", "r²SCAN+rVV10 force constants by finite differences in our DFT code, 4 runs (68 to 71 atoms): 1,016 to 1,987 s each on 16 vCPUs (AMD EPYC, Intel Xeon).", "r²SCAN+rVV10 force constants by finite differences in our DFT code (3 atoms): 31 s on 8 vCPUs (AMD EPYC)."]}